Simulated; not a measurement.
{"formula": "CsTl2UBr6", "space_group": "P2_1/c", "property": "Bader charges", "method": {"name": "r²SCAN+U (U = 1 eV on uranium), with Bader's analysis of the density", "program": "our DFT code", "known_error": "In our tests on over 100 crystals, our DFT code's and VASP's mean charges of an element differed by 0.01 e in the median, and by about 0.3 e at most, in perchlorates, where our DFT code's match a calculation with all the electrons."}, "notes": ["A Bader charge is not an oxidation state: in a salt it's usually smaller, and in an alloy it also counts how the atoms share the space.", "Our own script averages the atoms' charges, and gives any maximum of the density on a bond between two like atoms of a non-metal or metalloid to those atoms.", "The values leave out spin–orbit coupling.", "The remaining notes are on the crystal's structure and ground state.", "The ground state's moments on uranium are the spins alone, without the orbital moments that spin–orbit coupling brings. The real moments on uranium, and their order, may be quite different, or they may vanish.", "In our tests on UO₂, CeO₂ and CeF₃, the gap in r²SCAN+U was about 1 to 3 eV too narrow (against the measured gaps in Chen and Kaltsoyannis, J. Phys. Chem. C 126, 11426, 2022; Lukens et al., Chemical Science, 2023; and Itoh et al., Journal of Luminescence, 2009).", "With spin–orbit coupling a gap in r²SCAN+U is usually too narrow, so it needn't be nearer the real one than the gap without.", "r²SCAN+U can choose the wrong magnetic order, or give one to a crystal that really has none."], "caution": "The crystal's structure or ground state is in some doubt; see the notes after the results.", "structure": {"cell": {"a": 7.853, "b": 9.182, "c": 13.383, "beta": 121.4}, "sites": [["Cs", "2a", 0, 0, 0], ["Tl", "4e", 0.1999, 0.0619, 0.7223], ["U", "2d", 0.5, 0, 0.5], ["Br", "4e", 0.1499, 0.1535, 0.4683], ["Br", "4e", 0.2346, 0.7495, 0.8836], ["Br", "4e", 0.4331, 0.1105, 0.2771]], "relaxed_in": "r²SCAN+U (U = 1 eV on uranium)", "starting_structure": "a calculated one from the Alexandria database"}, "values": {"mean_charges_e": {"Cs": 0.87, "Tl": 0.71, "U": 2.02, "Br": -0.72}, "mean_basin_volumes_Å3": {"Cs": 40.6, "Tl": 35.0, "U": 22.9, "Br": 42.7}}, "ground_state": {"method": "r²SCAN+U", "program": "our DFT code", "energy_above_hull_meV_per_atom": 30, "magnetic_order": "ferromagnetic", "kind_of_order_is_decided_in_this_method": false}, "notes_on_the_results": {"notes": ["The basins leave out 5% of the cell, where the density is under 0.001 electrons per bohr³.", "The remaining notes are on the crystal's structure and ground state.", "The magnetic order is undecided, since the lowest states are too close to rank with confidence. The spins lie 7.9 Å or more apart and hardly couple, so they would be paramagnetic at all but the lowest temperatures."]}, "run_times": {"this_property": ["Our DFT code, r²SCAN+U single point with Bader charges (20 atoms, 54 k-points, spin-polarised): 45 s on 16 vCPUs (AMD EPYC)."]}}